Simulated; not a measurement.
{"formula": "Ca3Zn2Si4", "space_group": "C2/m", "property": "Bader charges", "method": {"name": "r²SCAN, with Bader's analysis of the density", "program": "our DFT code", "known_error": "In our tests on over 100 crystals, our DFT code's and VASP's mean charges of an element differed by 0.01 e in the median, and by about 0.3 e at most, in perchlorates, where our DFT code's match a calculation with all the electrons."}, "notes": ["Sites are numbered by element in the order of the structure's list, and are given only where an element's atoms differ by 0.05 e or more.", "A Bader charge is not an oxidation state: in a salt it's usually smaller, and in an alloy it also counts how the atoms share the space.", "Our own script averages the atoms' charges, and gives any maximum of the density on a bond between two like atoms of a non-metal or metalloid to those atoms.", "Electrons between the atoms, as in an electride, count as an atom's unless the density has a maximum there."], "caution": "The crystal's structure or ground state is in some doubt; see the notes after the results.", "values": {"mean_charges_e": {"Ca": 1.39, "Zn": -0.33, "Si": -0.88}, "charges_of_unlike_sites_e": {"Si1": -0.93, "Si2": -0.84}, "mean_basin_volumes_Å3": {"Ca": 14.3, "Zn": 20.0, "Si": 26.3}}, "structure": {"cell": {"a": 11.157, "b": 4.128, "c": 8.236, "beta": 97.66}, "sites": [["Ca", "2a", 0, 0, 0], ["Ca", "4i", 0.3376, 0, 0.3307], ["Zn", "4i", 0.3871, 0, 0.7168], ["Si", "4i", 0.0585, 0, 0.3904], ["Si", "4i", 0.2811, 0, 0.9459]], "relaxed_in": "r²SCAN", "starting_structure": "a calculated one from the Open Quantum Materials Database"}, "ground_state": {"method": "r²SCAN", "program": "our DFT code", "energy_above_hull_meV_per_atom": 6, "magnetic_order": "none"}, "notes_on_the_results": {"notes": ["The remaining notes are on the crystal's structure and ground state.", "The crystal lies 6 meV per atom above another structure of this formula, one from our own calculations in space group P-62m."]}, "run_times": {"this_property": ["Our DFT code, r²SCAN single point with Bader charges (9 atoms, 480 k-points): 11 s on 16 vCPUs (AMD EPYC)."]}}